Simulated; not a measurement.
{"formula": "CaEuFeNbO6", "space_group": "F-43m", "property": "orbital make-up of the electronic states", "method": {"name": "r²SCAN+U (U = 2.5 eV on Fe), with Löwdin's projections of the states", "program": "our DFT code", "known_error": "In our tests on eleven compounds of Cr to Ni, VASP's U, which acts on other orbitals than our DFT code's, gave the d states 1 to 9 points more of the valence edge, in one made the lowest empty state another band's, and moved the d states' centre up by up to 0.4 eV and the anion's p down by up to 0.6 in the five where those were compared, while another choice of orbitals often changes a share by 10 to 60% of itself."}, "notes": ["Our DFT code projects the states on free atoms' orbitals, made orthogonal by Löwdin's method, and our own script averages over energy, so counts and shares are approximate.", "A shell's centre is the mean energy of the middle 80% of its filled states, over all its element's atoms, and its marks are the means around their 10% and 90% points. Its count includes its share of the bonds, so a formally empty shell has one too.", "What a shell has below the lowest energy that is counted, as in the 2s bands of N, O and F, is left out, so its count can be short.", "Energies are from the Fermi level, and states are counted down to −12 eV. A shell may have gaps between its marks, so its centre is a mean and needn't be a level. Weight in a distant band can pull a mark far out, and the centre too.", "The U lowers the filled states of the shell that it acts on and raises the empty ones, so these figures depend on its size.", "Densities of states are of both spins, and are converged to about 5%, except beside narrow peaks and in dips. Those at the Fermi level are averaged over about 0.1 eV, so beside a steep edge they take in its tail.", "Most metals' empty p shells aren't projected on, so their neighbours' counts and shares take in part of that weight.", "The empty d shell of Ca is projected on for the shares, and not for the counts.", "The d shells of Ca and Eu are wide enough to take in part of the neighbours' states, so their weight in the filled states and at the Fermi level can be too high.", "These states are calculated without spin–orbit coupling, which would split Eu 4f.", "The remaining notes are on the crystal's structure and ground state.", "r²SCAN can make the volume of a compound of divalent Eu 5% too small.", "r²SCAN+U can choose the wrong magnetic order, or give one to a crystal that really has none."], "caution": "The crystal's structure or ground state is in some doubt; see the notes after the results.", "structure": {"cell": {"a": 7.903}, "sites": [["Ca", "4a", 0, 0, 0], ["Eu", "4b", 0.5, 0.5, 0.5], ["Fe", "4c", 0.25, 0.25, 0.25], ["Nb", "4d", 0.75, 0.75, 0.75], ["O", "24g", 0.5012, 0.25, 0.25]], "relaxed_in": "r²SCAN+U (U = 2.5 eV on Fe)", "starting_structure": "a calculated one from the Alexandria database"}, "values": {"filled_shells": {"Eu 5d": {"electrons_per_atom": 0.8, "centre_eV": -5.13, "lower_mark_eV": -7.2, "upper_mark_eV": -3.5}, "Eu 4f": {"electrons_per_atom": 6.8, "centre_eV": -0.14, "lower_mark_eV": -0.2, "upper_mark_eV": -0.1}, "Fe 3d": {"electrons_per_atom": 5.7, "centre_eV": -7.24, "lower_mark_eV": -8.7, "upper_mark_eV": -3.2}, "Nb 4d": {"electrons_per_atom": 2.6, "centre_eV": -6.3, "lower_mark_eV": -7.7, "upper_mark_eV": -4.3}, "O 2p": {"electrons_per_atom": 5.0, "centre_eV": -4.76, "lower_mark_eV": -7.2, "upper_mark_eV": -3.0}}, "states_at_the_fermi_level_per_eV_per_atom": null, "mean_states_per_eV_per_atom_in_ranges_from_the_fermi_level": {"−1.5 to 0 eV": 0.47, "−0.3 to 0 eV": 2.33, "0 to 0.3 eV": 0.051, "0 to 1.5 eV": 0.2}, "shares_at_the_fermi_level_percent": {"Eu 4f": 94, "Fe 3d": 3, "O 2p": 2, "Nb 4d": 1}, "states_at_the_fermi_level_per_eV_per_atom_of_its_element": null}, "ground_state": {"method": "r²SCAN+U", "program": "our DFT code", "energy_above_hull_meV_per_atom": 89, "magnetic_order": "ferrimagnetic"}, "notes_on_the_results": {"notes": ["No value is given for the states at the Fermi level, since the states vary too steeply with energy there for an average to describe them.", "Within 1.5 eV of the Fermi level the density of states, per eV and atom and averaged over about 0.1 eV, is highest (2.76) at −0.15 eV. It stays above half of that from −0.28 to −0.03 eV. Unaveraged, it is under 0.002, as in a gap or a very light band, from about −1.77 to −0.27 eV.", "The remaining notes are on the crystal's structure and ground state.", "The electrons with a U may settle in several states, and this is the lowest that a search found in this cell.", "r²SCAN puts europium's filled 4f states too high, which often closes a gap, and then makes its magnetic order unreliable. In that functional the crystal's electrons nearly fill whole bands, so the real one may well be a semiconductor."]}, "run_times": {"this_property": ["Our DFT code, r²SCAN+U single point with density of states, 2 runs (10 atoms, 8×8×8 k-mesh, 15×15×15 k-mesh for the density of states, spin-polarised): 50 to 52 s each on 16 vCPUs.", "Of these, the runs added for the analysis of the shells (methods run: r²SCAN+U) used 14 vCPU-minutes.", "Of these, the runs added for the analysis of the Fermi level (methods run: r²SCAN+U) used 13 vCPU-minutes.", "A calculation may also rest on runs that weren't added for it."]}}